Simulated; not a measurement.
{"material": "amorphous Hf₆₇Ti₂₇Zn₆ oxide", "nominal_atomic_percent": {"Hf": 22.79, "O": 65.99, "Ti": 9.18, "Zn": 2.04}, "how_its_cells_were_made": "The learned potential PET-MAD-S 1.6 cooled 6 melts of about 98 atoms (starting temperature 4200 to 4500 K) at 92 to 99 K/ps, with its pressure corrected to DFT's, to 45% of their starting temperature, and then to 300 K in a few ps. VASP, in r²SCAN+rVV10 without spin, then relaxed each glass's atoms and volume at 0 K. Springs kept the hot anions from pairing. So fast a quench leaves more disorder than a real glass has, and the composition may really crystallise or unmix.", "cell": "Number 1 of 6. One cell's values scatter about the glass's.", "atoms_in_the_cell": {"Hf": 23, "O": 66, "Ti": 9, "Zn": 2}, "structure": {"method": "A learned potential's quench, last relaxed in r²SCAN+rVV10 by our DFT code.", "cubic_cell_side_angstrom": 10.686, "positions_angstrom": {"Hf": [[2.96, 8.36, 6.27], [1.03, 3.88, 6.97], [5.78, 8.23, 1.02], [8.93, 9.66, 6.44], [0.54, 8.06, 4.14], [2.58, 3.92, 10.29], [10.32, 0.98, 9.61], [6.8, 1.12, 2.91], [0.99, 0.39, 4.97], [5.98, 7.81, 4.62], [9.83, 9.99, 1.79], [1.36, 8.6, 9.76], [6.31, 4.06, 4.63], [2.47, 6.99, 1.37], [3.19, 9.89, 2.39], [8.28, 9.19, 9.35], [8.44, 6.3, 6.47], [9.65, 6.79, 0.98], [2.74, 5.55, 4.67], [7.48, 2.26, 10.59], [2.42, 0.98, 8.12], [10.11, 3.0, 1.64], [4.47, 0.99, 10.63]], "O": [[2.59, 10.62, 6.35], [7.12, 10.27, 7.54], [1.19, 3.49, 0.9], [6.12, 1.23, 1.02], [2.82, 4.03, 3.21], [8.99, 5.52, 10.22], [8.07, 2.49, 1.83], [4.34, 3.09, 0.96], [5.58, 6.43, 0.07], [9.9, 4.93, 7.25], [8.06, 10.37, 2.47], [3.09, 1.02, 1.48], [8.41, 2.14, 7.1], [9.41, 2.85, 10.15], [4.15, 4.7, 8.83], [6.09, 1.86, 9.1], [9.89, 8.05, 2.52], [10.07, 2.89, 3.61], [9.76, 6.65, 4.83], [4.05, 7.9, 2.2], [4.11, 7.06, 4.94], [8.54, 4.35, 5.11], [0.75, 6.79, 0.16], [2.66, 5.13, 6.71], [0.85, 4.58, 5.01], [10.52, 1.05, 1.02], [6.6, 7.9, 2.76], [0.14, 9.32, 5.73], [1.75, 9.01, 1.32], [4.45, 4.45, 5.23], [4.6, 9.85, 0.8], [7.85, 7.62, 0.18], [6.69, 4.2, 10.61], [3.43, 5.36, 0.79], [0.39, 2.12, 5.86], [5.95, 4.85, 2.71], [4.92, 9.36, 5.86], [4.17, 10.6, 8.74], [5.15, 10.47, 3.52], [7.39, 2.21, 4.55], [1.79, 8.41, 7.9], [9.71, 10.33, 8.2], [9.27, 0.49, 5.07], [6.72, 6.03, 5.27], [5.15, 2.44, 3.54], [1.56, 6.55, 3.1], [10.0, 9.0, 10.59], [4.52, 7.86, 7.69], [6.07, 3.52, 6.79], [1.31, 4.56, 8.93], [0.69, 2.09, 8.33], [2.77, 1.13, 4.02], [6.23, 8.95, 9.57], [7.69, 8.35, 5.57], [5.25, 1.18, 6.24], [0.4, 10.23, 3.28], [8.86, 7.95, 7.79], [8.33, 0.4, 10.2], [1.43, 10.64, 9.6], [3.11, 7.75, 10.2], [3.17, 2.14, 9.58], [9.75, 5.12, 2.2], [2.94, 2.66, 7.01], [7.17, 5.89, 8.11], [1.62, 7.1, 5.55], [2.47, 9.23, 4.28]], "Ti": [[3.51, 2.5, 2.76], [6.64, 1.84, 7.34], [4.27, 0.3, 5.09], [9.16, 2.27, 5.35], [5.26, 4.72, 1.09], [4.16, 4.03, 7.08], [7.24, 5.89, 9.85], [10.0, 4.91, 4.09], [5.41, 9.46, 7.98]], "Zn": [[4.11, 6.59, 9.07], [10.06, 4.44, 9.13]]}}, "density": {"method": "The volume that VASP's r²SCAN+rVV10 gave after the learned potential's quench.", "known_error": "It was 4% from the measured density (root mean square) in 45 oxide glasses and dense films.", "g_per_cm3": 7.79}, "thermal_conductivity": {"method": "Calculated by the harmonic theory of Allen and Feldman, in r²SCAN+rVV10 without spin, by our plane-wave PAW DFT code. That relaxed the cell's atoms again at its volume, to 0.003 eV/Å, and found its force constants by perturbation theory, at 500 eV and Γ. They were interpolated to 4×4×4 wavevectors, with the long-ranged forces of the Born charges. A mode's diffusivity sums its couplings to the others by the heat flux, and we gave that sum's delta function a Gaussian's standard deviation of 1.1 meV, which is four spacings of the lower half of the modes. The modes have Bose–Einstein statistics, and the structure is frozen at every temperature. Anharmonicity, the long free paths of sound waves, any electrons' heat and a film's interfaces are left out.", "known_error": "It usually reads low, and it failed its check on films. For about 55 bulk oxide glasses at room temperature, it gave a median 0.8 of the measured value, and 0.65 to 1.1 for eight in ten. About a quarter of those were measured as diffusivities, which we multiplied by our own heat capacities. For 19 oxide and nitride films the median was 0.8 too, but that range was 0.5 to 1.6, and it predicted the changes between one laboratory's films no better than assuming none. In–Zn and In–Ga–Zn oxides read 0.45 to 0.75, and no oxide of Hf or Zr could be checked. Other temperatures are nearly unchecked, and the cold values can be much lower still, as Si₃N₄'s was at 100 K.", "at_300_k_w_per_m_k": 0.805, "along_x_y_and_z_at_300_k_w_per_m_k": [0.791, 0.795, 0.828], "by_temperature_w_per_m_k": {"100 K": 0.386, "150 K": 0.538, "200 K": 0.655, "250 K": 0.741, "300 K": 0.805, "400 K": 0.885, "500 K": 0.931, "600 K": 0.959}}, "dielectric_response": {"method": "Perturbation theory in r²SCAN+rVV10 by our DFT code, on a shifted 2×2×2 mesh, with the ions' part from the harmonic modes at Γ. One soft mode can dominate that part in a cell.", "known_error": "These weren't themselves checked against measurements. In 356 oxide cells both constants were a median 2% above those of a method in VASP, whose static constant erred by about 25% against measured oxides. That one was 1.6 to 1.8 times too high for five of nine films with much La or Zr, and only 0.4 to 0.6 of the four highest measured constants, those of Nb₂O₅, SrTa₂O₆, LaLuO₃ and a bismuth borate.", "electronic_dielectric_constant": 4.56, "static_dielectric_constant": 20.9, "mean_born_charges_e": {"Hf": 5.16, "O": -2.5, "Ti": 4.65, "Zn": 2.24}}, "run_times": ["r²SCAN+rVV10 relaxation, perturbation theory with a field and Allen–Feldman sums in our DFT code (100 atoms): 753 s on 16 vCPUs (AMD EPYC)."]}